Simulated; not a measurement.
{"material": "amorphous Si₃N₄", "defect": "interstitial Ru", "method": "These results are calculated by density functional theory, in the hybrid HSE06 unless a key names another functional. The film is modelled by 6 periodic cells, with no surface, which were chosen from 32 for a low energy, a wide gap and few dangling bonds. First learned NEP potentials quenched them from the melt at about 20 K/ps and a chosen density, with springs against gas molecules, and the learned PET-MAD-S 1.6 annealed those. r²SCAN then aged each by keeping whichever of over 100 local disturbances lowered it, and r²SCAN+rVV10 relaxed it to zero stress. Plain r²SCAN then relaxed its atoms once more. Each site is a random hollow of a cell. The film only relaxes about the defect, and isn't melted or annealed with it, so an impurity that was there during growth may be bonded otherwise. The search can move the defect by a bond or more, and to another place at each charge. Our plane-wave PAW DFT code relaxed each charge at fixed volume and spin, first in r²SCAN (500 eV) from distorted starts and from the neighbouring charges' structures, and then in HSE06 (450 eV) from the best of those, at Γ. Spin–orbit coupling and zero-point motion are left out. Charged cells have Kumagai and Oba's correction, and vertical levels that of Gake et al., both in our own code, with the film's dielectric constants from perturbation theory in r²SCAN, at Γ in one to three of its cells.", "known_error": "In our tests, mostly on vacancies, H and main-group guests in oxides and nitrides, a site's thermodynamic level in HSE06 moved by 0.05 eV in VASP at the same structures (root mean square), by 0.2 in a cell four times as large, and by 0.2 with 60% more starts, which moved a mean of six sites by 0.1. Most hardly moved, and a few by 1 eV or more. Those starts moved HSE06's vertical levels by 0.4 eV, and formation energies in both HSE06 and r²SCAN by 0.2, apart from two sites in Si₃N₄. Where we compared them, HSE06's gaps of such cells lay from about 1.5 eV under measured ones (SiO₂ and AlN) to about 1 over (Nb₂O₅), so whether a level near an edge is in a real film's gap isn't settled.", "check_against_measurements": "We found no measured level of an identified defect in an amorphous nitride. In HSE06, eleven vertical levels in amorphous oxides were 0.9 eV from measured absorption, photoemission and detrapping energies (root mean square), which misses our bar of 0.6, though an absorption also has the attraction that these leave out. The error in a change was 1.2 eV, against 2.1 for predicting none. HSE06's thermodynamic levels in two silicate glasses failed against redox potentials in melts: under 80% of pairs were in order, and changes were worse than predicting none. A melt compensates each charge and these cells don't, and the errors follow the defect's charge, by about 1 eV for each unit.", "definitions": "A level is the Fermi level at which two relaxed charges are equal in energy, whatever barrier lies between them. A vertical level keeps the atoms of its first charge, and has no attraction between electron and hole. Each method's edges are its own highest filled and lowest empty levels of the same cell with nothing added. They can be tail states, and they and the film's own traps can lie on the miscoordinated atoms that a fast quench leaves. U is the level at which a charge gains an electron less that at which it loses one. It is given only at sites where every carrier is on or beside the defect, and the spin on the Ru changes in both steps with no bond between anions made or broken, so its mean needn't be the difference of the mean levels. A carrier counts as spread if under about half of it lies in a sphere of 15 atoms' volume. So small a cell can't hold a shallow, hydrogen-like state. A state with no unpaired electron is spin-restricted. Each method has its own state of each charge, which is the lowest that it found, except that one with a spread carrier has to be 0.7 eV lower to count, and one with a carrier trapped elsewhere 0.5 eV. Charges that weren't tried can be lower, as the film itself can trap further carriers. A bond is any contact within 0.45 Å of the covalent radii's sum that no third atom bridges at over 80°. Formation energies have the Fermi level at the method's own valence edge, and exchange atoms with hcp Ru. They leave out what the glass itself gained, where undoing the defect shows a gain. If the Ru held all the change, its formal valence would be the charge. An atom's spin or share is that in its Voronoi cell.", "charges_tried": ["+3", "+2", "+1", "0"], "charges_left_out_as_too_large_for_the_cell": ["+6", "+5", "+4"], "site": "5 of 6", "place_angstrom": [1.26, 9.81, -0.06], "the_host_cells_atoms_by_number_of_bonds_in_r2scan": {"N": {"3": 62, "4": 2}, "Si": {"4": 46, "5": 2}}, "structure_before_relaxing_made_from_the_r2scan_host": {"lattice_angstrom": [[10.525, -0.231, 0.111], [-0.231, 10.888, -0.115], [0.111, -0.115, 10.634]], "positions_angstrom": {"N1": [6.14, 2.13, 5.63], "N2": [4.15, 8.65, 9.41], "N3": [0.0, 9.87, 6.11], "N4": [9.1, 1.1, 1.69], "N5": [2.66, 4.14, 2.03], "N6": [0.7, 3.73, 5.88], "N7": [0.6, 5.98, 2.21], "N8": [2.1, 9.37, 7.78], "N9": [10.3, 8.04, 4.06], "N10": [5.44, 8.87, 4.57], "N11": [0.12, 5.37, 7.87], "N12": [2.52, 6.54, 8.42], "N13": [10.25, 6.74, 10.46], "N14": [2.95, 8.1, 3.12], "N15": [2.86, 10.4, 5.28], "N16": [4.92, 2.4, 8.09], "N17": [0.61, 7.28, 6.35], "N18": [9.26, -0.08, 9.71], "N19": [9.66, 2.34, 9.97], "N20": [4.09, 3.38, 10.2], "N21": [3.01, 10.22, 1.38], "N22": [3.93, 6.18, 0.25], "N23": [1.98, 7.76, 0.43], "N24": [7.97, 9.68, 3.12], "N25": [8.22, 8.2, 5.68], "N26": [0.35, 0.19, 3.72], "N27": [6.12, 10.61, 1.55], "N28": [1.26, 1.12, 6.49], "N29": [5.15, 4.62, 6.05], "N30": [10.47, 2.83, 3.38], "N31": [7.03, 5.16, 3.85], "N32": [1.1, 1.26, 0.99], "N33": [8.49, 5.02, 9.68], "N34": [3.44, 2.35, 5.84], "N35": [2.41, 1.85, 3.49], "N36": [1.78, 5.57, 4.56], "N37": [8.13, 8.81, 0.47], "N38": [6.83, 9.54, 8.66], "N39": [6.42, 5.4, 0.99], "N40": [5.69, 7.95, 1.97], "N41": [5.95, 7.3, 7.39], "N42": [8.55, 3.98, 1.61], "N43": [3.24, 7.78, 5.89], "N44": [8.38, 3.35, 5.62], "N45": [6.32, 7.19, 10.03], "N46": [8.67, 6.76, 2.26], "N47": [4.72, 10.14, 7.23], "N48": [7.15, 2.58, 10.06], "N49": [4.84, 0.74, 3.73], "N50": [4.03, 1.66, 1.36], "N51": [7.44, 1.88, 3.26], "N52": [3.21, 0.65, 9.47], "N53": [7.64, 5.71, 6.67], "N54": [7.04, 10.66, 5.75], "N55": [5.97, 4.81, 8.76], "N56": [2.23, 3.36, 8.13], "N57": [9.67, 5.49, 4.77], "N58": [7.55, 1.21, 7.78], "N59": [4.93, 3.42, 3.47], "N60": [4.44, 6.27, 3.86], "N61": [1.66, 4.91, 10.36], "N62": [8.75, 7.65, 8.43], "N63": [0.15, 9.09, 1.59], "N64": [9.34, 1.27, 5.51], "Si65": [6.0, 5.54, 7.22], "Si66": [1.6, 10.38, 6.49], "Si67": [8.34, 9.19, 9.41], "Si68": [9.95, 9.41, 3.14], "Si69": [3.11, 4.68, 0.42], "Si70": [2.07, 8.8, 1.75], "Si71": [3.39, 1.04, 4.69], "Si72": [2.76, 0.76, 0.57], "Si73": [5.68, 3.25, 9.38], "Si74": [6.94, 5.61, 9.91], "Si75": [6.44, 10.62, 7.35], "Si76": [1.4, 4.75, 3.05], "Si77": [4.68, 0.23, 2.08], "Si78": [8.56, 3.54, 10.53], "Si79": [7.62, 5.35, 2.2], "Si80": [7.73, 0.42, 2.46], "Si81": [8.31, 1.43, 9.26], "Si82": [0.03, 0.45, 5.46], "Si83": [3.52, 10.02, 8.53], "Si84": [10.05, 1.04, 0.24], "Si85": [0.92, 6.4, 0.55], "Si86": [4.72, 7.88, 3.34], "Si87": [3.43, 2.38, 8.95], "Si88": [5.4, 6.75, 0.8], "Si89": [5.9, 2.08, 3.99], "Si90": [7.67, 7.37, 7.05], "Si91": [4.92, 2.91, 6.47], "Si92": [7.75, 1.63, 6.09], "Si93": [7.14, 9.31, 4.81], "Si94": [3.21, 7.25, 9.87], "Si95": [9.61, 6.15, 8.97], "Si96": [9.91, 2.84, 5.18], "Si97": [3.59, 2.8, 2.58], "Si98": [9.41, 7.81, 1.01], "Si99": [4.15, 9.3, 5.74], "Si100": [8.1, 4.95, 5.23], "Si101": [0.47, 5.53, 5.91], "Si102": [5.34, 4.91, 4.3], "Si103": [8.87, 2.61, 2.54], "Si104": [2.08, 7.7, 7.17], "Si105": [0.91, 1.52, 2.78], "Si106": [9.96, 6.51, 3.39], "Si107": [2.89, 6.87, 4.43], "Si108": [6.92, 9.07, 1.65], "Si109": [1.61, 4.97, 8.63], "Si110": [10.02, 8.13, 5.72], "Si111": [5.72, 8.21, 8.82], "Si112": [1.89, 2.71, 6.55], "Ru113": [1.26, 9.81, -0.06]}}, "gap_in_hse06_ev": 4.1, "gap_in_r2scan_ev": 3.12, "levels": [{"charges": "+3/+2", "above_valence_edge_in_hse06_ev": -0.1, "below_conduction_edge_in_hse06_ev": 4.21, "above_valence_edge_in_r2scan_ev": -0.54, "notes_on_hse06": ["Here it lies below the valence edge, so charge +3 is at best metastable."]}, {"charges": "+2/+1", "above_valence_edge_in_hse06_ev": 0.99, "below_conduction_edge_in_hse06_ev": 3.11, "above_valence_edge_in_r2scan_ev": 0.27}, {"charges": "+1/0", "above_valence_edge_in_hse06_ev": 1.65, "below_conduction_edge_in_hse06_ev": 2.46, "above_valence_edge_in_r2scan_ev": 1.05}], "vertical_levels": [{"from_charge": "+3", "to_charge": "+2", "above_valence_edge_in_hse06_ev": 0.55, "below_conduction_edge_in_hse06_ev": 3.55}, {"from_charge": "+2", "to_charge": "+3", "above_valence_edge_in_hse06_ev": -0.74, "below_conduction_edge_in_hse06_ev": 4.84, "notes_on_hse06": ["Here it lies within the valence band."]}, {"from_charge": "+2", "to_charge": "+1", "above_valence_edge_in_hse06_ev": 2.22, "below_conduction_edge_in_hse06_ev": 1.88}, {"from_charge": "+1", "to_charge": "0", "above_valence_edge_in_hse06_ev": 2.31, "below_conduction_edge_in_hse06_ev": 1.8}, {"from_charge": "0", "to_charge": "+1", "above_valence_edge_in_hse06_ev": 0.97, "below_conduction_edge_in_hse06_ev": 3.14}], "u_by_charge_in_hse06_ev": {"+2": 1.1, "+1": 0.65}, "states_in_hse06": [{"charge": "+3", "unpaired_electrons": 1, "carriers": "on or beside the defect", "formation_energy_in_r2scan_ev": 2.17, "correction_included_in_hse06_ev": 2.66, "bonds_of_the_added_Ru": "N at 2.02, N at 2.08, N at 2.11, N at 2.12, N at 2.58 Å", "atoms_with_most_spin": [{"atom": "Ru113", "spin": 0.7}, {"atom": "N18", "spin": 0.25, "from_the_added_atom_angstrom": 2.0, "bonds": "Si at 1.77, Si at 1.78, Ru at 2.02 Å"}], "other_minima": [{"uncorrected_energy_over_this_in_hse06_ev": 0.42, "unpaired_electrons": 3}], "unpaired_electrons_tried_in_either_method": [1, 3, 5], "starts": {"HSE06": 2, "r²SCAN": 22}, "largest_force_ev_per_angstrom": 0.026, "relaxed_positions_of_atoms_that_moved_over_0.15_angstrom": {"N13": [10.33, 6.97, 10.36], "N18": [10.0, -0.65, 9.87], "N19": [9.48, 2.17, 9.95], "N23": [1.95, 7.9, 0.34], "N33": [8.59, 5.11, 9.81], "N48": [7.04, 2.81, 10.07], "Si67": [8.45, 9.09, 9.41], "Si70": [2.21, 8.81, 1.81], "Si73": [5.55, 3.42, 9.38], "Si81": [8.02, 1.84, 9.14], "Si98": [9.25, 7.73, 1.03], "Ru113": [0.57, 9.24, -0.54]}}, {"charge": "+2", "unpaired_electrons": 0, "carriers": "on or beside the defect", "lowest_of_the_charges_tried_at_fermi_levels": "below 0.99 eV", "formation_energy_in_r2scan_ev": 1.63, "correction_included_in_hse06_ev": 1.36, "bonds_of_the_added_Ru": "N at 2.08, N at 2.11, N at 2.11, N at 2.18 Å", "other_minima": [{"uncorrected_energy_over_this_in_hse06_ev": 0.15, "unpaired_electrons": 2}, {"uncorrected_energy_over_this_in_hse06_ev": 0.98, "unpaired_electrons": 4}], "unpaired_electrons_tried_in_either_method": [0, 2, 4], "starts": {"HSE06": 3, "r²SCAN": 27}, "largest_force_ev_per_angstrom": 0.025, "relaxed_positions_of_atoms_that_moved_over_0.15_angstrom": {"N13": [10.33, 6.93, 10.38], "N18": [9.94, -0.55, 9.78], "N19": [9.49, 2.21, 9.96], "N33": [8.57, 5.1, 9.79], "N48": [7.04, 2.8, 10.07], "Si67": [8.5, 9.14, 9.41], "Si73": [5.56, 3.41, 9.38], "Si81": [8.04, 1.82, 9.15], "Ru113": [0.56, 9.2, -0.52]}}, {"charge": "+1", "unpaired_electrons": 1, "carriers": "on or beside the defect", "lowest_of_the_charges_tried_at_fermi_levels": "above 0.99 eV and below 1.65 eV", "formation_energy_in_r2scan_ev": 1.9, "correction_included_in_hse06_ev": 0.52, "bonds_of_the_added_Ru": "N at 1.99, Si at 2.35, N at 2.37, N at 2.39, N at 2.39 Å", "atoms_with_most_spin": [{"atom": "Ru113", "spin": 0.87}], "other_minima": [{"uncorrected_energy_over_this_in_hse06_ev": 0.53, "unpaired_electrons": 3}], "unpaired_electrons_tried_in_either_method": [1, 3, 5], "starts": {"HSE06": 2, "r²SCAN": 20}, "largest_force_ev_per_angstrom": 0.023, "relaxed_positions_of_atoms_that_moved_over_0.15_angstrom": {"N3": [-0.03, 9.79, 6.24], "N13": [10.3, 6.91, 10.25], "N18": [9.18, 0.15, 9.84], "N19": [9.68, 2.48, 10.03], "N53": [7.54, 5.62, 6.57], "N62": [8.81, 7.32, 8.18], "Si67": [8.44, 9.44, 9.5], "Si84": [10.04, 1.19, 0.31], "Si90": [7.64, 7.27, 6.93], "Si95": [9.61, 5.96, 8.89], "Ru113": [-0.28, 8.87, -2.24]}}, {"charge": "0", "unpaired_electrons": 0, "carriers": "on or beside the defect", "lowest_of_the_charges_tried_at_fermi_levels": "above 1.65 eV", "formation_energy_in_r2scan_ev": 2.95, "bonds_of_the_added_Ru": "N at 2.03, Si at 2.26, N at 2.37, N at 2.40, N at 2.47 Å", "other_minima": [{"uncorrected_energy_over_this_in_hse06_ev": 0.26, "unpaired_electrons": 2}], "unpaired_electrons_tried_in_either_method": [0, 2, 4], "starts": {"HSE06": 2, "r²SCAN": 18}, "largest_force_ev_per_angstrom": 0.006, "relaxed_positions_of_atoms_that_moved_over_0.15_angstrom": {"N3": [-0.03, 9.79, 6.24], "N13": [10.28, 6.89, 10.25], "N18": [9.12, 0.18, 9.89], "N19": [9.67, 2.49, 10.04], "N29": [4.99, 4.61, 6.04], "N53": [7.45, 5.61, 6.49], "N62": [8.74, 7.22, 8.13], "Si67": [8.54, 9.44, 9.47], "Si81": [8.29, 1.58, 9.28], "Si84": [10.02, 1.2, 0.31], "Si90": [7.6, 7.24, 6.91], "Si95": [9.61, 5.97, 8.86], "Ru113": [-0.32, 8.8, -2.27]}}]}